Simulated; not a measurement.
{"formula": "LiZrSe2", "space_group": "P-3m1", "property": "phonon spectrum", "method": {"name": "harmonic phonons by finite displacements in r²SCAN", "program": "The DFT code for the forces and phonopy 4.13 for the interpolation, with our own scripts for the force constants and sums", "known_error": "In our tests on crystals that r²SCAN makes metals without moments, the entropy at 298 K was typically 2% from the measured one and at worst 13% too low (13 crystals), the highest optical frequency at Γ, without any longitudinal shift, typically 4% and at worst 14% (14), and the zone's boundary wasn't tested."}, "notes": ["The force constants are from frozen waves at 8 distinct wavevectors, on a superlattice that is at least 13 Å across.", "The electrons are smeared by 0.15 eV, which weakens any anomaly that comes from the Fermi surface.", "The sums over the modes are given whether or not the crystal survives to each temperature, and leave out anharmonicity, thermal expansion and the electrons' part.", "The k-points can move a metal's low modes far: in our tests a denser mesh raised one by half in one metal, and made a large imaginary one real in another.", "An instability that the Fermi surface causes between the calculated wavevectors could be missed, as could a weak one to a uniform strain.", "The Debye temperature is that of a Debye spectrum with the same mean frequency, and can lie far from the usual one, which rests on the sound waves.", "The dispersion's lines are in the reciprocal axes of the conventional cell, and run from Γ up to the wave that doubles the primitive cell. A point with * is interpolated, which is least sure for the lowest branches, and can make a real mode imaginary.", "The remaining notes are on the crystal's structure and ground state.", "A real form can lie above another if it is made at high pressure or temperature. DFT can also misrank two forms, as r²SCAN puts rutile above anatase, and hcp Co above bcc."], "structure": {"cell": {"a": 3.744, "c": 6.665}, "sites": [["Li", "1a", 0, 0, 0], ["Zr", "1b", 0, 0, 0.5], ["Se", "2d", "1/3", "2/3", 0.2495]], "relaxed_in": "r²SCAN", "starting_structure": "a calculated one from the Materials Project"}, "values": {"has_imaginary_modes": false, "highest_frequency_cm-1": 321, "optical_frequencies_at_gamma_cm-1": [144, 144, 180, 180, 196, 214, 214, 245, 321], "frequencies_at_zone_boundary_cm-1": {"A": [43, 43, 72, 128, 128, 178, 192, 192, 209, 209, 276, 292], "M": [79, 95, 116, 152, 158, 179, 183, 185, 214, 215, 253, 291], "L": [89, 99, 114, 142, 160, 180, 185, 194, 213, 223, 245, 278]}, "dispersion_cm-1": {"(ζ, 0, 0)": {"ζ = 0": [0, 0, 0, 144, 144, 180, 180, 196, 214, 214, 245, 321], "ζ = 1/8*": [29, 31, 38, 145, 148, 159, 176, 201, 213, 219, 238, 314], "ζ = 1/4": [38, 60, 71, 147, 151, 160, 171, 198, 213, 222, 233, 301], "ζ = 3/8*": [62, 86, 101, 151, 165, 173, 174, 186, 213, 215, 247, 292], "ζ = 1/2": [79, 95, 116, 152, 158, 179, 183, 185, 214, 215, 253, 291]}, "(ζ, ζ, 0)": {"ζ = 0": [0, 0, 0, 144, 144, 180, 180, 196, 214, 214, 245, 321], "ζ = 1/6*": [50, 61, 80, 149, 150, 159, 170, 200, 212, 217, 235, 296], "ζ = 1/4": [48, 69, 106, 149, 159, 176, 177, 192, 194, 222, 243, 286], "ζ = 1/3*": [43, 43, 115, 166, 166, 174, 180, 180, 183, 235, 235, 282], "ζ = 1/2": [79, 95, 116, 152, 158, 179, 183, 185, 214, 215, 253, 291]}, "(0, 0, ζ)": {"ζ = 0": [0, 0, 0, 144, 144, 180, 180, 196, 214, 214, 245, 321], "ζ = 1/8*": [15, 15, 26, 142, 142, 182, 182, 193, 214, 214, 249, 318], "ζ = 1/4*": [29, 29, 49, 136, 136, 186, 186, 187, 212, 212, 258, 310], "ζ = 3/8*": [39, 39, 66, 130, 130, 181, 191, 191, 210, 210, 269, 299], "ζ = 1/2": [43, 43, 72, 128, 128, 178, 192, 192, 209, 209, 276, 292]}}, "density_of_states": {"bin_width_cm-1": 20, "percent_of_modes": [0, 2, 6, 8, 5, 4, 2, 14, 13, 14, 12, 7, 5, 2, 6, 1, 0]}, "mean_frequency_cm-1": 168, "mean_frequency_by_element_cm-1": {"Li": 239, "Zr": 131, "Se": 151}, "debye_temperature_of_the_mean_frequency_K": 323, "widest_gap_cm-1": 9, "branch_groups": [{"branches": 3, "range_cm-1": [0, 119], "kinetic_energy_percent": {"Zr": 54, "Se": 45}}, {"branches": 9, "range_cm-1": [128, 321], "kinetic_energy_percent": {"Se": 52, "Li": 33, "Zr": 15}}], "zero_point_energy_meV_per_atom": 31.3, "vibrational_free_energy_meV_per_atom": {"50 K": 31, "100 K": 27, "200 K": 8, "298 K": -22, "600 K": -157, "1000 K": -395}, "vibrational_entropy_J_per_K_mol_atoms": {"50 K": 3.7, "100 K": 11.4, "200 K": 24.7, "298 K": 33.7, "600 K": 50.6, "1000 K": 63.2}, "isochoric_heat_capacity_J_per_K_mol_atoms": {"50 K": 6.9, "100 K": 15.6, "200 K": 21.8, "298 K": 23.4, "600 K": 24.6, "1000 K": 24.8}, "isochoric_specific_heat_at_298_K_J_per_g_K": 0.366, "mean_on_site_force_constant_N_per_m": {"Li": 24, "Zr": 120, "Se": 117}, "rms_displacement_along_one_axis_at_298_K_Å": {"Li": 0.157, "Zr": 0.118, "Se": 0.095}, "rms_displacement_along_one_axis_at_0_K_Å": {"Li": 0.103, "Zr": 0.045, "Se": 0.042}, "rms_displacement_by_axis_at_298_K_Å": {"Li": {"c": 0.133, "perpendicular to c": 0.167}, "Zr": {"c": 0.082, "perpendicular to c": 0.132}, "Se": {"c": 0.1, "perpendicular to c": 0.092}}}, "ground_state": {"method": "r²SCAN", "program": "dft", "energy_above_hull_meV_per_atom": 15, "magnetic_order": "none"}, "notes_on_the_results": {"notes": ["The zone's boundary is listed only where a wave doubles the cell. The softest mode there has 59% of its kinetic energy on Se and 41% on Zr, and moves the atoms mostly perpendicular to c.", "The remaining notes are on the crystal's structure and ground state.", "The crystal lies 15 meV per atom above another structure of this formula, one from Alexandria in space group P6_3/mmc."]}, "run_times": {"this_property": ["r²SCAN single point (4 atoms, 2,304 k-points): 15 s on 4 vCPUs (Intel Xeon).", "r²SCAN single point, 33 runs: from 12 s (4 atoms, 2,304 k-points) to 3.0 min (16 atoms, 576 k-points) on 16 vCPUs, summing to 26 min.", "phonopy, phonon spectrum and thermal properties from given force constants (4 atoms): 2 s on 4 vCPUs (AMD EPYC).", "phonopy, phonon density of states from given force constants (4 atoms): 1 s on 4 vCPUs (AMD EPYC).", "phonopy, phonon dispersion from given force constants (4 atoms): 1 s on 4 vCPUs (AMD EPYC).", "Together these used 7.0 vCPU-hours."]}}